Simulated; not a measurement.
{"formula": "Eu2SiSe4", "space_group": "P2_1/m", "property": "effective masses", "method": {"name": "r²SCAN+rVV10 without spin–orbit coupling or phonons, as the bare bands' conductivity masses, averaged over each edge's carriers at 300 K", "program": "The DFT code and BoltzTraP2 26.3.1", "known_error": "We have no test on magnets or on bands as narrow as its holes', whose masses depend strongly on the functional, and whose real carriers often hop as small polarons."}, "notes": ["A carrier's mass is the harmonic mean over directions.", "The distance to the next band is the least at one k-point, among the states within 0.1 eV of the edge.", "A density-of-states mass is that of one band with both spins which would hold as many carriers.", "Spin–orbit coupling on its heavy atoms can change the masses markedly.", "The moments are held in their order, which a real crystal may have lost at 300 K. Another order, even of nearly the same energy, can halve or double a heavy mass.", "Values are capped at 50 mₑ. A heavier mass is only rough, and the interpolation's noise can make it far too light.", "r²SCAN+rVV10 puts europium's filled 4f states too high, so the holes here may be theirs where a real crystal's aren't.", "Coordinates of k are in the reciprocal axes of the conventional cell.", "The remaining notes are on the crystal's structure and ground state.", "r²SCAN can make the volume of a compound of divalent Eu 5% too small.", "r²SCAN puts europium's filled 4f states too high, so the real gap may be much wider than r²SCAN's.", "r²SCAN+rVV10 can choose the wrong magnetic order, or give one to a crystal that really has none."], "caution": "Some of these results are doubtful; see the notes after them.", "structure": {"cell": {"a": 6.822, "b": 6.859, "c": 8.308, "beta": 107.9}, "sites": [["Eu", "2e", 0.2262, 0.25, 0.0553], ["Eu", "2e", 0.2614, 0.25, 0.5662], ["Si", "2e", 0.7759, 0.25, 0.1984], ["Se", "2e", 0.5867, 0.25, 0.3806], ["Se", "2e", 0.6006, 0.25, 0.9188], ["Se", "4f", 0.0022, 0.0046, 0.7414]], "relaxed_in": "r²SCAN+rVV10", "starting_structure": "a calculated one from the Open Quantum Materials Database"}, "values": {"electron_mass_mₑ": 0.5, "electron_masses_by_direction_mₑ": {"at 2° from c": 0.38, "along b": 0.57, "at 2° from the normal to the bc plane": 0.64}, "electron_density_of_states_mass_mₑ": 0.31, "effective_density_of_conduction_states_at_300_K_per_cm3": 4.4e+18, "conduction_bottom_at": "zone-boundary point k = (0.5, 0, 0)", "distance_to_the_next_conduction_band_of_its_spin_eV": 0.36, "distance_to_the_conduction_bottom_of_the_other_spin_eV": 0.46, "hole_mass_mₑ": "over 50", "hole_masses_by_direction_mₑ": {"along b": 22, "at 5° from the normal to the ab plane": "over 50", "at 5° from a": "over 50"}, "hole_density_of_states_mass_mₑ": 12, "effective_density_of_valence_states_at_300_K_per_cm3": 1.1e+21, "valence_top_at": "Γ", "distance_to_the_next_valence_band_of_its_spin_eV": 0.0, "distance_to_the_valence_top_of_the_other_spin_eV": 1.89}, "ground_state": {"method": "r²SCAN+rVV10", "program": "dft", "energy_above_hull_meV_per_atom": 60, "magnetic_order": "ferromagnetic", "kind_of_order_is_decided_in_this_method": false}, "notes_on_the_results": {"notes": ["Holes, whose edge lies at Γ: 22.3 mₑ along b, 110 at 5° from the normal to the ab plane and 190 at 5° from a, with a harmonic mean of 50. Their density-of-states mass, that of one band with both spins which would hold as many carriers as all their valleys do, is 12.1 mₑ. At the edge's own wavevector, the next band of its spin lies 0.07 eV lower. Among the states within 0.1 eV of the edge, that vertical distance falls to zero. The other spin's edge lies about 1.89 eV lower.", "The gap of these bands, 0.17 eV, is well under HSE06's, 1.84, so their edges may be other states than the real ones, or have other shapes.", "The remaining notes are on the crystal's structure and ground state.", "Learned potentials relaxed some other structures of this formula and put them higher, and DFT didn't calculate them, so one may still be lower.", "The magnetic order is undecided, since the lowest states are too close to rank with confidence.", "The gap depends on the order: in r²SCAN+rVV10 and on the same k-points, another state, with opposed spins and no net moment, has a gap that is 0.18 eV wider."]}, "run_times": {"this_property": ["r²SCAN+rVV10 single point with band energies, 6 runs (14 atoms, 120 k-points, spin-polarised): from 35 s (bands at 26 k-points) to 5.3 min (bands at 320 k-points) on 16 vCPUs (Intel Xeon), summing to 12 min.", "BoltzTraP2, band interpolation and Boltzmann transport (14 atoms, 31 bands, 387 irreducible k-points): 31 s on 4 vCPUs (Intel Xeon).", "Together these used 3.3 vCPU-hours."]}}